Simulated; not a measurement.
{"formula": "Bi(HSeO3)(SeO3)", "space_group": "Cc", "property": "point defect", "of": {"defect": "Mg on Bi's site"}, "method": {"name": "DD-RSH-CAM supercell at one k-point, with the atoms held where r²SCAN+rVV10 left them after a search in PBEsol, and corrected for its size", "program": "VASP 6.6.1, with our DFT code for the band gap and the permittivities, and pydefect 0.10.1 for the correction", "known_error": "Four deep acceptors' levels were 0.4 to 1.2 eV deeper than measured."}, "notes": ["Charges from +1 to −1 were calculated, in a supercell of 120 atoms whose images lie 11.0 Å apart. There, at one k-point, VASP relaxed eight defect structures with PBEsol, and then, with r²SCAN+rVV10, the best at each charge that the defect held. A relaxation stops, often at its first step in the second functional, once it is predicted to gain under 4 meV more in the first or 8 meV in the second, and that gain is counted. One that runs out of steps may have up to 50 meV left. The size correction (after Kumagai and Oba) uses a static permittivity of 8.6 to 18.9 by axis.", "VASP then ran DD-RSH-CAM on four of the defect's structures and on the perfect cell, with the atoms held. Those are the states that were stable in r²SCAN or might become so, and the hybrid hasn't tested any other charge. The valence-band top is the perfect cell's highest level, moved by r²SCAN's step from its k-point to the true top, and the gap of 6.2 eV is DD-RSH-CAM's by our DFT code. These values leave out spin–orbit coupling, which narrows the ground state's gap by 0.75 eV. DD-RSH-CAM's share of exact exchange falls from 100% at short range to 26% at long range, which is the inverse of the crystal's electronic permittivity, and is half way between at 0.4 Å.", "The remaining notes are on the crystal's structure and ground state.", "Without spin–orbit coupling, a wide gap in r²SCAN+rVV10 of an oxide of Bi is typically within about 10% of the measured edge of absorption.", "With spin–orbit coupling a gap in r²SCAN+rVV10 is usually too narrow, so it needn't be nearer the real one than the gap without."], "caution": "Some of these results are doubtful; see the notes after them.", "structure": {"cell": {"a": 5.483, "b": 7.547, "c": 13.939, "beta": 89.24}, "sites": [["Bi", "4a", 0, 0.1936, 0], ["H", "4a", -0.0843, 0.1082, 0.7994], ["Se", "4a", 0.456, 0.0667, 0.1404], ["Se", "4a", 0.478, 0.3081, 0.822], ["O", "4a", 0.2599, 0.2468, 0.3576], ["O", "4a", 0.2215, 0.3257, 0.6235], ["O", "4a", 0.3267, 0.3543, 0.9256], ["O", "4a", 0.2435, 0.2313, 0.1299], ["O", "4a", 0.4093, -0.0261, 0.0276], ["O", "4a", 0.5592, 0.5278, 0.789]], "relaxed_in": "r²SCAN+rVV10", "starting_structure": "a calculated one from the Materials Project"}, "values": {"host_band_gap_eV": 6.18, "stable_charges": [1, 0, -1], "further_charges_may_be_stable": true, "transition_levels": [{"charges": "+1/0", "above_valence_band_eV": 0.91, "below_conduction_band_eV": 5.27}, {"charges": "0/-1", "above_valence_band_eV": 1.39, "below_conduction_band_eV": 4.79}]}, "ground_state": {"method": "r²SCAN+rVV10", "program": "our DFT code", "energy_above_hull_meV_per_atom": 27, "magnetic_order": "none"}, "notes_on_the_results": {"notes": ["As the Fermi level rises through the gap, the defect's charge goes from +1 to 0, then −1. (+1/0) lies 0.91 eV above the valence-band top and 5.27 eV below the conduction-band bottom. (0/−1) lies 1.39 eV above the valence-band top and 4.79 eV below the conduction-band bottom.", "Counting from the valence-band top, the study from r²SCAN+rVV10's energies, in HSE06's gap of 4.9 eV, has (0/−1) at 1.14 eV. That puts (0/−1) 3.74 eV below HSE06's conduction-band bottom.", "At a charge of −1, it has 5 O at 1.99 to 2.09 Å, where Bi had 5 O at 2.21 to 2.44 Å, and lies 0.6 Å off the site. At a charge of 0, with one unpaired electron and 92% of the atoms' spin on three O and one Se, it has 5 O at 1.97 to 2.14 Å, where Bi had 5 O at 2.21 to 2.44 Å, and lies 0.6 Å off the site. At a charge of +1, it has 6 O at 2.01 to 2.43 Å, where Bi had 5 O at 2.21 to 2.44 Å, and lies 0.4 Å off the site, and one O atom has moved 1.1 Å off its site.", "At a charge of +1, DD-RSH-CAM leaves a force of 1.5 eV/Å, net of any in the perfect cell, on an atom, so that state might gain up to some tenths of an eV by relaxing. The study in r²SCAN traps a hole 1.14 eV from the valence-band top, at a charge of 0. Methods can differ by half an eV or more on such a carrier, even on one structure.", "Places off the site weren't searched at a charge of −1, and so small an ion may lie lower at one. This Mg has no valence electron left to give once the defect's charge is −1, so at +1 the further holes are on the host's atoms, some of which may have formed a new bond. Only the nearest neighbours are listed, so longer bonds may be left out.", "No starting structure put a second hole into the first one's distortion, so a state with two may lie lower than any here, which would deepen its level or add one.", "In the study in r²SCAN, the last hole at a charge of +1 is bound hardly more deeply, if at all, than one that traps itself in the perfect crystal, which gains 0.57 eV with its self-interaction avoided. So it may belong or pass to the host, and that charge may not be stable. In our tests on nine oxides of Zn, Cd or main-group metals, DD-RSH-CAM's gap was always wider than the measured one, by 0.7 eV on average. So this gap may be too wide, and levels may lie nearer one edge or both than is given.", "The remaining notes are on the crystal's structure and ground state.", "The crystal's relaxation moved far from the starting structure."]}, "run_times": {"this_property": ["Our DFT code, r²SCAN DFPT permittivity and Born charges with their ground state (20 atoms, 30 k-points, 144-point k-mesh for the field's response in a reduced basis): 68 s on one H100 GPU.", "Our DFT code, RPA@r²SCAN dielectric matrix at one q-point with its ground state (20 atoms, 3 k-points, 1,203 empty bands, 150 eV screening cutoff): 89 s on 16 vCPUs (Intel Xeon).", "Our DFT code, DD-RSH-CAM single point (20 atoms, 30 k-points): 8.7 min on 16 vCPUs (AMD EPYC).", "Our DFT code, DD-RSH-CAM's screened stand-in single point with band energies (20 atoms, 30 k-points, bands at 4 k-points): 17 min on 16 vCPUs (AMD EPYC).", "Our DFT code, r²SCAN single point (20 atoms, 30 k-points): 12 s on 4 vCPUs (Intel Xeon).", "Our DFT code, r²SCAN single point (20 atoms, 144 k-points): 11 s on 16 vCPUs (Intel Xeon).", "Our DFT code, r²SCAN single point with band energies, 2 runs (20 atoms, 30 k-points): 17 s (bands at 45 k-points) and 68 s (bands at 79 k-points) on 16 vCPUs (Intel Xeon).", "Our DFT code, r²SCAN single point with band energies, 2 runs (20 atoms): 22 s (30 k-points, bands at 15 k-points) and 26 s (72 k-points, bands at 4 k-points) on 4 vCPUs (Intel Xeon).", "Our DFT code, HSE06 single point with band energies (20 atoms, 30 k-points, bands at 4 k-points): 14 min on 16 vCPUs (Intel Xeon).", "Our DFT code, r²SCAN DFPT Γ-point phonons, permittivity and Born charges with their ground state (20 atoms, 30 k-points, 144-point k-mesh for the field's response in a reduced basis): 16 min on 16 vCPUs (Intel Xeon).", "pydefect, finite-size charge corrections, 18 runs: 2 to 4 s each on 4 vCPUs (Intel Xeon), summing to 50 s.", "Its runs, timed or not, include those on the perfect crystal, and the semilocal search for the defect's structures."]}}